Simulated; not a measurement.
{"formula": "CaCuO2", "space_group": "P4/mmm", "property": "core-level shift in X-ray photoemission", "of": {"line": "Ca 2p", "reference": "calcium, in space group 225"}, "method": {"name": "r²SCAN without spin–orbit coupling, with a core electron taken out of one atom in a supercell of 64 atoms, and the valence electrons relaxed (ΔSCF). Our own script subtracts the reference crystal's result", "program": "VASP 6.6.1, with our DFT code and pydefect 0.10.1 for a charged supercell's images", "known_error": "Our only tests on magnets were ten lines of Fe, Co, Ni, NiO, Co₃Sn₂S₂, CuBi₂O₄ and VN (to which r²SCAN gives moments), of which divalent Cu's lay 1.5 eV below the measured one, and the others from 0.7 below to 0.4 above, while in ionic oxides without moments most lines were about 1 eV too high."}, "notes": ["The hole leaves the supercell charged. The screening part includes a correction of +0.29 eV for its periodic images, with the electrons' permittivity of 4.2 to 10.7 that our DFT code gives in PBEsol+U.", "Counted from the valence band's top, as the known error's measurements of such crystals are too, a shift tells as much of that top as of the atom's charge. Counted from the Fermi level, as most spectra are, the line would lie higher by up to that top's real distance from the conduction band. The top is r²SCAN's, whose error differs between kinds of state, so a small shift between two crystals with unlike tops may be the functional's.", "A positive shift is a higher binding energy than the reference's. The initial-state part is from the level's depth in the ground state, and the screening part is positive where the hole is screened less well than in the reference. Satellites, vibrations and surfaces are left out.", "The level's depth is from the crystal's own cell, and the screening part from two runs of the supercell with the same settings, with the hole and without. There the hole's atom is a species of its own, and the others may have softer PAW files.", "The reference was calculated at its measured structure.", "The remaining notes are on the crystal's structure and ground state.", "A non-collinear magnetic order, of which none was calculated, may be lower.", "r²SCAN can choose the wrong magnetic order, or give one to a crystal that really has none."], "caution": "The crystal's structure or ground state is in some doubt; see the notes after the results.", "values": {"binding_energy_from_the_valence_band_top_eV": 344.82, "binding_energy_shift_eV": -1.38, "initial_state_part_eV": -3.49, "screening_part_eV": 2.11, "counted_from": "the valence band's top", "reference_counted_from": "the Fermi level"}, "structure": {"cell": {"a": 3.837, "c": 3.162}, "sites": [["Ca", "1a", 0, 0, 0], ["Cu", "1d", 0.5, 0.5, 0.5], ["O", "2e", 0, 0.5, 0.5]], "relaxed_in": "r²SCAN", "starting_structure": "a calculated one from the Materials Project"}, "ground_state": {"method": "r²SCAN", "program": "our DFT code", "energy_above_hull_meV_per_atom": 8, "magnetic_order": "antiferromagnetic"}, "notes_on_the_results": {"notes": ["The spins were started in the crystal's antiferromagnetic order. The reference, calcium, is calculated with no moments allowed, so any shift includes what the moments themselves do.", "The remaining notes are on the crystal's structure and ground state.", "Learned potentials relaxed some other structures of this formula and put them higher, and DFT didn't calculate them, so one may still be lower.", "Without a U, the gap in r²SCAN of a compound with moments on an open d shell can be several times too narrow."]}, "run_times": {"this_property": ["Our DFT code, PBEsol+U DFPT permittivity and Born charges with their ground state (8 atoms, 7×7×7 k-mesh, 10×10×10 k-mesh for the field's response in a reduced basis, spin-polarised): 1.8 min on 16 vCPUs (AMD EPYC).", "pydefect, image-charge correction: 2 s on 4 vCPUs (Intel Xeon).", "Its runs, timed or not, include those on its reference."]}}